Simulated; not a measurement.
{"formula": "GdRu2", "space_group": "P6_3/mmc", "property": "relaxed structure and ground state", "method": {"name": "PBE+D3", "program": "dft", "in_general": "The crystal is relaxed with density functional theory in a plane-wave PAW code, using PBE+D3, with spin. That is PBE, a GGA functional, with the D3(BJ) correction for dispersion forces. DFT starts from a learned potential's guess (PET-MAD or PET-OMat) where that lies near the starting structure, and from the starting structure too where the guess goes far. A few collinear magnetic orders are tried wherever a moment survives, and the relaxation keeps the starting symmetry unless such an order lowers it. All this is at 0 K, for perfectly ordered crystals, without zero-point energy, spin–orbit coupling or a Hubbard U."}, "values": {"volume_Å3_per_atom": 17.5, "density_g_per_cm3": 11.37, "formation_energy_eV_per_atom": -0.26, "band_gap_eV": 0.0, "magnetic_order": "ferromagnetic", "net_spin_moment_μB_per_formula_unit": 6.81, "largest_atomic_spin_moment_μB": 6.98}, "structure": {"cell": {"a": 5.229, "c": 8.867}, "sites": [["Gd", "4f", "1/3", "2/3", 0.0669], ["Ru", "2a", 0, 0, 0], ["Ru", "6h", 0.8298, 0.6596, 0.25]], "relaxed_in": "PBE+D3", "starting_structure": "a calculated one from the Open Quantum Materials Database", "before_relaxation": {"space_group": "P6_3/mmc", "cell": {"a": 5.271, "c": 8.945}, "sites": [["Gd", "4f", "1/3", "2/3", 0.0667], ["Ru", "2a", 0, 0, 0], ["Ru", "6h", 0.8298, 0.6596, 0.25]]}}, "notes_on_the_results": {"notes": ["Relaxed GdRu₂: space group P6_3/mmc, 12 atoms in the primitive cell, 17.50 Å³ per atom, 11.37 g/cm³", "Neighbours: Gd has 12 Ru (9 at 3.08 and 3 at 3.17 Å) and 4 Gd (3 at 3.24 and 1 at 3.25 Å). Ru1 has 6 Ru at 2.70 Å and 6 Gd at 3.08 Å [icosahedron]. Ru2 has 6 Ru (2 at 2.56, 2 at 2.67 and 2 at 2.70 Å) and 6 Gd (4 at 3.08 and 2 at 3.17 Å) [icosahedron].", "Formation energy: −0.260 eV per atom, from hcp Gd (space group P6_3/mmc, antiferromagnetic in PBE+D3, unlike the real metal) and hcp Ru (space group P6_3/mmc).", "Magnetism: ferromagnetic, with a net moment of 6.81 μB per formula unit (μ₀M = 1.513 T). The moments within atomic spheres, whose radii are about 0.4 of each atom's shortest bond and so grow with it, are Gd 6.98, Ru1 −0.12, Ru2 −0.16 μB.", "This is the lowest state found from nine collinear starts. On the structure relaxed from parallel spins, rougher runs with fewer k-points give the states these energies in meV per Gd, by the share of Gd–Gd pairs that are opposed: parallel, 0; 3/4 at 3.24 Å, none at 5.23 Å and none at 5.62 Å, +5.6; 3/4 at 3.24 Å, 2/3 at 5.23 Å and all at 5.62 Å, +9.3; half at 3.24 Å, 2/3 at 5.23 Å and all at 5.62 Å, +9.6; all at 3.24 Å, none at 5.23 Å and all at 5.62 Å, +14.6. With each relaxed and with the full k-points, the best other state lies 6.3 meV per Gd higher. The list leaves out further states, from +10.0 up.", "Band gap (PBE+D3): none, so it is a metal. The density of states at the Fermi level, averaged over about 0.1 eV, is 1.08 per eV per atom. Its spin polarisation is 11%, in favour of the majority spin."]}, "run_times": {"this_calculation": ["PBE+D3 single point, 8 runs (12 atoms, spin-polarised): from 8 s (75 k-points) to 75 s (600 k-points) on 4 vCPUs, summing to 3.2 min.", "PBE+D3 single point, 5 runs (spin-polarised, light settings): from 17 s (24 atoms, 96 k-points) to 55 s (48 atoms, 48 k-points) on 16 vCPUs, summing to 2.5 min.", "PBE+D3 relaxation, 2 runs (12 atoms, spin-polarised, 5 steps): 9 s (245 k-points) and 79 s (600 k-points) on 16 vCPUs (AMD EPYC).", "PBE+D3 single point with band energies (12 atoms, 600 k-points, bands at 125 k-points, spin-polarised): 32 s on 16 vCPUs (Intel Xeon).", "s-dftd3, D3 dispersion energies at several volumes (12 atoms): 1 s on 4 vCPUs (AMD EPYC).", "Together these used 84 vCPU-minutes."]}}